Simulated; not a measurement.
{"series": "Guests making the same hops into vacancies of amorphous Ti₄₇N₃₃O₂₀, in which only the guest changes", "guest": "Y", "host": "amorphous Ti₄₇N₃₃O₂₀", "what": "One Y atom on a site of Ti, hopping into a vacancy of that site's element beside it. A real glass needn't diffuse by vacancies, which can close up, above all when it's warm.", "method": "Plane-wave PAW DFT in our DFT code, in neutral cells at the host's own lattice, with a Gaussian smearing of 0.1 eV and no vibrational terms. r²SCAN relaxed the atoms to about 0.025 eV/Å, and ran climbing-image elastic bands to 0.06, at the one k-point (¼, ¼, ¼) and without the program's default test that a top has only one unstable direction. Its energies are single points with a search for lower electronic states, on a shifted 2×2×2 mesh, with a smooth cutoff centred on 540 eV, and are extrapolated to no smearing. PBEsol and RPBE have the same structures, scaled to the host's volume in that functional, with no relaxation or search of their own, so a very low barrier can come out negative. They start from r²SCAN's state, or for a foreign guest from V to Ni afresh, with a moment on it.", "search": "The learned potential PET-MAD-S 1.6 tried 24 random vacancies, each with up to three of its nearest like atoms. 20 stayed open at both ends of a hop with a barrier, and each took its easiest such hop. r²SCAN ran 12 of them for the host's own atom, and these are among those that it confirmed. So they aren't a fair sample of all its sites, and probably favour that atom over a guest. A guest starts from that atom's band. The potential also relaxed three bowed paths for it, and r²SCAN ran the lowest that went another way, if that was about as low. Other neighbours' hops, and the vacancy's way back round the guest, weren't tried.", "definitions": "The substitution energy is that of exchanging a host atom for the guest, with both elements as reservoirs. It and the binding count from any lower state to which the host relaxed once its atom was put back (host_settled_by_eV). A vacancy's formation energy is against its own element too. The binding is positive where the guest makes the vacancy cheaper to form. The barrier is the path's top over its start. The activation over the host's own atom is the guest's barrier, less that atom's on the same hop and less the binding. An element's reference is its crystal, relaxed in each functional: hexagonal close-packed Y (μB an atom: 0.7 in r²SCAN, though the real metal is no magnet); hexagonal close-packed Ti. A rate is (kT/h) exp(−barrier/kT), with that prefactor assumed, for a guest that is already at the start. It ignores the hop back, and so is no rate of diffusion. Neighbours lie within 0.45 Å of the sum of the two covalent radii. Charges and volumes are Bader's, and are null where the program warned of unstable basins at or beside the guest, and for Be, whose charges proved erratic. Moments are Hirshfeld's, and in a host that is otherwise no magnet a small one on the cell alone may be an artefact. atoms_near lists those within 3.6 Å of the guest, by their x, y and z from it in Å. band is at the one k-point, and gives each image's distance of the guest from its start in Å, and its energy in eV. Of the other bands, an unfinished one was usually stopped as too high, so its top is no saddle, and one to no well ends under 0.05 eV below its top. band's_warnings are the program's own codes. estimated_change_at_a_relaxed_volume_eV comes from the pressures and the bulk modulus, and isn't included in any value.", "lab_check": "This sort of host hasn't been checked. In metallic glasses, changes between guests in the main method's mean activation over the host's own atom missed those in measured activation energies of diffusion by 105% of their size.", "known_errors": "Sites differ, and one guest's barriers in one host scatter by a median 60% of their mean. A missed path leaves a barrier too high. Twice as many bowed paths from another seed moved 48 barriers by a mean of 0.000 eV (0.0% of their mean size). Going from the one k-point to the mesh moved 1309 barriers of voids and vacancies by a mean of 0.05 eV (5% of their mean size), and a 3×3×3 mesh then moved 16 voids' barriers by a mean of 0.02 eV (1% of their mean size). VASP's r²SCAN, on the same structures, differed from 23 barriers by a mean of 0.005 eV (0.5% of their mean size). The test of a top's order left 13 voids' barriers unchanged, 12 of them in metallic glasses. Three more, in trial cells of nitrides, gave no comparison, as the repeat found a lower start. No larger cell was tried.", "the_host": {"cells": "3 periodic cells with no surface, chosen from four or five for a low energy and no strong Bragg peak, though so small a cell can be partly ordered or demixed. Learned potentials quenched them from the melt (NEP89, under 1 GPa, at about 400 K/ps; PET-MAD-S 1.6 at about 700 K/ps), with springs to keep hot anions from pairing. The learned PET-MAD-S 1.6 annealed each briefly and kept whichever of 400 or more local disturbances, swaps of unlike atoms among them, lowered it, and r²SCAN relaxed it to about zero stress. Such a glass can still settle further, and a deposited film can be more porous, less pure or crystalline.", "atoms_in_a_cell": {"N": 40, "O": 24, "Ti": 56}, "in_r²SCAN_without_spin": {"density_g_cm3": 4.66, "one_cell's_rough_bulk_modulus_GPa": 180, "states_at_the_Fermi_level_per_eV_and_atom": 0.39, "mean_Bader_charges_e": {"N": -1.72, "O": -1.32, "Ti": 1.79}}}, "over_the_hops": {"on_Ti_sites": {"substitution_energy_eV": {"count": 4, "mean": {"r²SCAN": 0.73, "PBEsol": 0.72, "RPBE": 0.69}, "r²SCAN's_range": [-0.47, 1.52], "r²SCAN's_standard_error": 0.44, "methods'_agreement_beyond_0.05_eV": {"on_each_member's_sign": {"agree": 4, "disagree": 0}, "on_each_pair's_order": {"agree": 6, "disagree": 0}}}, "binding_to_the_vacancy_eV": {"count": 4, "mean": {"r²SCAN": 0.38, "PBEsol": 0.34, "RPBE": 0.31}, "r²SCAN's_range": [0.2, 0.53], "r²SCAN's_standard_error": 0.08, "methods'_agreement_beyond_0.05_eV": {"on_each_member's_sign": {"agree": 4, "disagree": 0}, "on_each_pair's_order": {"agree": 3, "disagree": 1, "too_close_to_tell": 2}}}, "barrier_eV": {"count": 4, "mean": {"r²SCAN": 0.46, "PBEsol": 0.49, "RPBE": 0.44}, "r²SCAN's_range": [0.24, 0.64], "r²SCAN's_standard_error": 0.09, "methods'_agreement_beyond_0.05_eV": {"on_each_member's_sign": {"agree": 4, "disagree": 0}, "on_each_pair's_order": {"agree": 4, "disagree": 0, "too_close_to_tell": 2}}}, "activation_over_the_host's_own_atom_eV": {"count": 4, "mean": {"r²SCAN": -0.85, "PBEsol": -0.89, "RPBE": -0.82}, "r²SCAN's_range": [-0.99, -0.67], "r²SCAN's_standard_error": 0.07, "methods'_agreement_beyond_0.05_eV": {"on_each_member's_sign": {"agree": 4, "disagree": 0}, "on_each_pair's_order": {"agree": 2, "disagree": 3, "too_close_to_tell": 1}}}}}, "hops": [{"hop": 1, "cell": 1, "between_sites_of": "Ti", "barrier_eV": {"r²SCAN": 0.64, "PBEsol": 0.73, "RPBE": 0.56}, "end_over_start_eV": {"r²SCAN": 0.2, "PBEsol": 0.32, "RPBE": 0.29}, "substitution_energy_eV": {"r²SCAN": -0.47, "PBEsol": -0.49, "RPBE": -0.33}, "binding_to_the_vacancy_eV": {"r²SCAN": 0.31, "PBEsol": 0.13, "RPBE": 0.34}, "activation_over_the_host's_own_atom_eV": {"r²SCAN": -0.82, "PBEsol": -0.76, "RPBE": -0.92}, "barrier_of_the_host's_own_atom_eV": {"r²SCAN": 1.15, "PBEsol": 1.36, "RPBE": 1.15}, "vacancy's_formation_energy_with_no_guest_eV": {"r²SCAN": 2.46, "PBEsol": 2.42, "RPBE": 1.74}, "log10_of_the_hop's_rate_per_s": {"100 °C": {"r²SCAN": 4.3, "PBEsol": 3.0, "RPBE": 5.3, "spread": 2.3}, "400 °C": {"r²SCAN": 8.4, "PBEsol": 7.7, "RPBE": 8.9, "spread": 1.2}}, "in_r²SCAN": {"with_no_vacancy": {"distance_from_the_site_Å": 0.5, "neighbours": {"N": {"count": 4, "shortest_Å": 2.28, "mean_Å": 2.43}, "O": {"count": 3, "shortest_Å": 2.14, "mean_Å": 2.37}, "Ti": {"count": 13, "shortest_Å": 3.03, "mean_Å": 3.36}}, "charge_e": 1.99, "volume_Å³": 12.3, "moment_μB": 0.0, "cell's_moment_μB": 1.4}, "at_the_start": {"neighbours": {"N": {"count": 4, "shortest_Å": 2.32, "mean_Å": 2.49}, "O": {"count": 3, "shortest_Å": 2.15, "mean_Å": 2.27}, "Ti": {"count": 12, "shortest_Å": 3.0, "mean_Å": 3.43}}, "charge_e": 2.09, "volume_Å³": 12.4, "moment_μB": 0.0, "cell's_moment_μB": 0.9, "atoms_near": "O 1.28 -1.65 0.50; O -0.34 1.90 -0.99; N 0.33 -0.62 -2.21; N -2.17 -0.06 0.95; O 2.05 1.38 0.37; N -0.91 -2.32 -0.67; N 0.56 1.02 2.42; Ti -1.09 1.12 -2.56; Ti 1.04 -2.52 -1.45; Ti 1.01 2.77 1.22; Ti 0.00 -3.02 1.18; Ti -1.51 1.46 2.50; Ti -1.90 -1.33 2.52; Ti -2.72 -2.11 0.05; N -0.95 3.07 1.27; Ti 2.58 0.76 2.24; Ti -1.45 -1.83 -2.69; O -0.14 -2.07 2.92"}, "at_the_top": {"neighbours": {"N": {"count": 1, "shortest_Å": 2.2, "mean_Å": 2.2}, "O": {"count": 5, "shortest_Å": 2.14, "mean_Å": 2.4}, "Ti": {"count": 10, "shortest_Å": 2.99, "mean_Å": 3.5}}, "charge_e": 2.15, "volume_Å³": 13.4, "moment_μB": 0.0, "cell's_moment_μB": 0.4, "atoms_near": "O -1.80 1.14 0.18; O 0.80 1.08 1.69; N -1.28 -1.37 -1.15; O 2.17 -0.58 -0.32; O -0.14 -2.09 1.36; O 0.51 2.41 -1.55; Ti -2.66 0.31 -1.34; Ti 2.78 0.65 1.31; Ti -0.59 -3.15 -0.43; O 2.26 -1.10 2.14; Ti -0.81 -1.32 -3.07; Ti -0.43 2.24 2.62; N 2.76 2.12 0.01"}, "moving_most_across_the_top": "the guest", "at_the_end": {"neighbours": {"N": {"count": 2, "shortest_Å": 2.37, "mean_Å": 2.59}, "O": {"count": 4, "shortest_Å": 2.16, "mean_Å": 2.22}, "Ti": {"count": 8, "shortest_Å": 2.98, "mean_Å": 3.29}}, "charge_e": 2.09, "volume_Å³": 13.0, "moment_μB": 0.0}, "jump_Å": 2.75, "neighbours_left_behind": 13, "other_atoms_that_moved_over_1_Å": [], "band": [[0.0, 0.0], [0.2, 0.05], [0.7, 0.47], [1.2, 0.53], [1.6, 0.51], [2.0, 0.64], [2.5, 0.33], [2.8, 0.2]], "moved_with_spin": false, "rise_in_the_cell's_pressure_from_start_to_top_GPa": 0.4, "estimated_change_at_a_relaxed_volume_eV": {"barrier": -0.03}}}, {"hop": 2, "cell": 1, "between_sites_of": "Ti", "barrier_eV": {"r²SCAN": 0.54, "PBEsol": 0.47, "RPBE": 0.5}, "end_over_start_eV": {"r²SCAN": -0.8, "PBEsol": -0.72, "RPBE": -0.65}, "substitution_energy_eV": {"r²SCAN": 0.61, "PBEsol": 0.53, "RPBE": 0.57}, "binding_to_the_vacancy_eV": {"r²SCAN": 0.49, "PBEsol": 0.44, "RPBE": 0.45}, "activation_over_the_host's_own_atom_eV": {"r²SCAN": -0.67, "PBEsol": -0.78, "RPBE": -0.7}, "barrier_of_the_host's_own_atom_eV": {"r²SCAN": 0.71, "PBEsol": 0.8, "RPBE": 0.75}, "vacancy's_formation_energy_with_no_guest_eV": {"r²SCAN": 2.74, "PBEsol": 3.13, "RPBE": 2.19}, "log10_of_the_hop's_rate_per_s": {"100 °C": {"r²SCAN": 5.7, "PBEsol": 6.6, "RPBE": 6.2, "spread": 0.9}, "400 °C": {"r²SCAN": 9.1, "PBEsol": 9.7, "RPBE": 9.4, "spread": 0.6}}, "in_r²SCAN": {"with_no_vacancy": {"distance_from_the_site_Å": 0.1, "neighbours": {"N": {"count": 7, "shortest_Å": 2.28, "mean_Å": 2.4}, "Ti": {"count": 12, "shortest_Å": 2.63, "mean_Å": 3.09}}, "charge_e": 1.73, "volume_Å³": 11.8, "moment_μB": 0.0, "cell's_moment_μB": 0.3}, "at_the_start": {"neighbours": {"N": {"count": 7, "shortest_Å": 2.22, "mean_Å": 2.44}, "Ti": {"count": 11, "shortest_Å": 2.89, "mean_Å": 3.21}}, "charge_e": 1.91, "volume_Å³": 12.3, "moment_μB": 0.0, "cell's_moment_μB": 1.4, "atoms_near": "N -0.16 -2.03 -0.88; N 1.93 -0.05 -1.11; N -1.89 0.19 -1.32; N -0.29 2.30 0.27; N 1.76 0.26 1.77; N -1.65 0.04 1.89; Ti 0.09 0.01 2.89; Ti -1.63 2.08 -1.31; Ti -2.28 -1.67 -0.84; Ti 1.96 -2.02 -0.96; N 0.14 -2.04 2.19; Ti 3.18 0.18 0.19; Ti -1.66 2.04 1.87; Ti 1.28 2.82 -1.09; Ti 1.35 2.56 1.73; Ti 2.06 -2.07 1.82; Ti -0.20 -3.41 0.58; Ti -1.90 -1.83 2.39"}, "at_the_top": {"neighbours": {"N": {"count": 5, "shortest_Å": 2.19, "mean_Å": 2.4}, "O": {"count": 1, "shortest_Å": 2.24, "mean_Å": 2.24}, "Ti": {"count": 10, "shortest_Å": 2.81, "mean_Å": 3.34}}, "charge_e": 2.0, "volume_Å³": 12.8, "moment_μB": 0.0, "cell's_moment_μB": 1.5, "atoms_near": "N -0.22 -2.14 0.42; N 2.12 -0.52 -0.30; O 0.05 1.81 -1.33; N -2.18 -0.06 -0.54; N -0.38 2.08 1.25; Ti -1.71 2.18 -0.51; N 0.15 -1.61 -2.43; Ti -2.29 -1.80 0.47; Ti 1.25 2.76 0.06; Ti 1.88 -2.37 0.32; N 1.70 0.04 2.80; Ti 3.10 -0.06 1.23; N -1.79 -0.21 2.82; Ti -0.36 -3.16 -1.29; Ti 2.08 -1.68 -2.19"}, "moving_most_across_the_top": "the guest", "at_the_end": {"neighbours": {"N": {"count": 4, "shortest_Å": 2.18, "mean_Å": 2.25}, "O": {"count": 1, "shortest_Å": 2.28, "mean_Å": 2.28}, "Ti": {"count": 10, "shortest_Å": 2.98, "mean_Å": 3.34}}, "charge_e": 1.96, "volume_Å³": 13.6, "moment_μB": 0.0, "cell's_moment_μB": 0.1}, "jump_Å": 2.45, "neighbours_left_behind": 11, "other_atoms_that_moved_over_1_Å": [], "band": [[0.0, 0.0], [0.1, 0.32], [0.4, 0.29], [0.6, 0.33], [1.2, 0.47], [1.9, -0.12], [2.2, -0.63], [2.4, -0.87], [2.5, -0.8]], "band's_warnings": ["neb_end_point"], "moved_with_spin": false, "rise_in_the_cell's_pressure_from_start_to_top_GPa": -0.56, "estimated_change_at_a_relaxed_volume_eV": {"barrier": 0.04}}}, {"hop": 3, "cell": 2, "between_sites_of": "Ti", "barrier_eV": {"r²SCAN": 0.42, "PBEsol": 0.43, "RPBE": 0.36}, "end_over_start_eV": {"r²SCAN": 0.12, "PBEsol": 0.17, "RPBE": 0.11}, "substitution_energy_eV": {"r²SCAN": 1.26, "PBEsol": 1.24, "RPBE": 1.15}, "binding_to_the_vacancy_eV": {"r²SCAN": 0.53, "PBEsol": 0.48, "RPBE": 0.37}, "activation_over_the_host's_own_atom_eV": {"r²SCAN": -0.99, "PBEsol": -0.97, "RPBE": -0.86}, "barrier_of_the_host's_own_atom_eV": {"r²SCAN": 0.88, "PBEsol": 0.92, "RPBE": 0.84}, "vacancy's_formation_energy_with_no_guest_eV": {"r²SCAN": 2.26, "PBEsol": 2.71, "RPBE": 1.71}, "log10_of_the_hop's_rate_per_s": {"100 °C": {"r²SCAN": 7.2, "PBEsol": 7.1, "RPBE": 8.1, "spread": 1.0}, "400 °C": {"r²SCAN": 10.0, "PBEsol": 9.9, "RPBE": 10.5, "spread": 0.6}}, "in_r²SCAN": {"with_no_vacancy": {"distance_from_the_site_Å": 0.1, "neighbours": {"N": {"count": 5, "shortest_Å": 2.23, "mean_Å": 2.35}, "O": {"count": 1, "shortest_Å": 2.19, "mean_Å": 2.19}, "Ti": {"count": 13, "shortest_Å": 2.88, "mean_Å": 3.25}}, "charge_e": 1.78, "volume_Å³": 12.3, "moment_μB": 0.0}, "at_the_start": {"neighbours": {"N": {"count": 5, "shortest_Å": 2.21, "mean_Å": 2.38}, "O": {"count": 1, "shortest_Å": 2.27, "mean_Å": 2.27}, "Ti": {"count": 11, "shortest_Å": 2.89, "mean_Å": 3.24}}, "charge_e": 1.84, "volume_Å³": 12.8, "moment_μB": 0.0, "cell's_moment_μB": 0.6, "atoms_near": "N 1.22 1.23 -1.37; N -0.17 -0.92 2.01; O -0.91 -1.98 -0.65; N 2.10 -0.93 0.07; N -2.27 0.48 0.47; N -1.62 0.03 -2.25; Ti -1.69 0.32 2.32; Ti 2.07 -0.58 -2.00; Ti 1.56 -1.93 1.64; Ti -2.76 -1.20 -0.46; Ti -0.22 1.36 -2.72; Ti -0.52 -1.58 -2.74; Ti 0.30 3.16 -0.49; Ti -2.67 1.50 -1.30; N -1.22 2.73 -1.72; Ti -1.07 -2.93 1.78"}, "at_the_top": {"neighbours": {"N": {"count": 5, "shortest_Å": 2.17, "mean_Å": 2.41}, "O": {"count": 1, "shortest_Å": 2.94, "mean_Å": 2.94}, "Ti": {"count": 10, "shortest_Å": 2.88, "mean_Å": 3.2}}, "charge_e": 1.8, "volume_Å³": 13.5, "moment_μB": 0.0, "cell's_moment_μB": 0.6, "atoms_near": "N 0.23 0.42 -2.12; N 1.25 -1.69 -0.63; N -1.04 -1.57 1.26; N 0.85 0.98 1.96; Ti 0.62 -2.66 0.93; Ti -0.72 2.54 -1.22; O 1.21 2.53 -0.88; Ti -2.56 -0.35 1.54; Ti 0.07 -0.65 2.95; Ti -0.96 2.23 1.83; N -3.04 -0.12 -0.27; Ti 1.12 -1.27 -2.63; Ti 1.71 2.56 1.06; N 3.21 0.21 -1.15; O -1.76 -2.68 -1.36; Ti 3.16 -1.54 -0.10"}, "moving_most_across_the_top": "the guest", "at_the_end": {"neighbours": {"N": {"count": 5, "shortest_Å": 2.19, "mean_Å": 2.35}, "O": {"count": 1, "shortest_Å": 2.42, "mean_Å": 2.42}, "Ti": {"count": 11, "shortest_Å": 2.93, "mean_Å": 3.24}}, "charge_e": 1.83, "volume_Å³": 12.8, "moment_μB": 0.0}, "jump_Å": 2.03, "neighbours_left_behind": 7, "other_atoms_that_moved_over_1_Å": [], "band": [[0.0, 0.0], [0.3, 0.19], [0.9, 0.38], [1.4, 0.42], [1.7, 0.32], [2.0, 0.19], [2.0, 0.1]], "moved_with_spin": false, "rise_in_the_cell's_pressure_from_start_to_top_GPa": -0.15, "estimated_change_at_a_relaxed_volume_eV": {"barrier": 0.01}}}, {"hop": 4, "cell": 3, "between_sites_of": "Ti", "barrier_eV": {"r²SCAN": 0.24, "PBEsol": 0.34, "RPBE": 0.35}, "end_over_start_eV": {"r²SCAN": -2.09, "PBEsol": -1.63, "RPBE": -1.67}, "substitution_energy_eV": {"r²SCAN": 1.52, "PBEsol": 1.62, "RPBE": 1.39}, "binding_to_the_vacancy_eV": {"r²SCAN": 0.2, "PBEsol": 0.31, "RPBE": 0.1}, "activation_over_the_host's_own_atom_eV": {"r²SCAN": -0.91, "PBEsol": -1.07, "RPBE": -0.8}, "barrier_of_the_host's_own_atom_eV": {"r²SCAN": 0.94, "PBEsol": 1.1, "RPBE": 1.04}, "vacancy's_formation_energy_with_no_guest_eV": {"r²SCAN": 1.98, "PBEsol": 2.32, "RPBE": 1.37}, "log10_of_the_hop's_rate_per_s": {"100 °C": {"r²SCAN": 9.7, "PBEsol": 8.3, "RPBE": 8.2, "spread": 1.5}, "400 °C": {"r²SCAN": 11.4, "PBEsol": 10.6, "RPBE": 10.5, "spread": 0.9}}, "in_r²SCAN": {"with_no_vacancy": {"distance_from_the_site_Å": 0.3, "neighbours": {"N": {"count": 6, "shortest_Å": 2.25, "mean_Å": 2.33}, "O": {"count": 1, "shortest_Å": 2.43, "mean_Å": 2.43}, "Ti": {"count": 11, "shortest_Å": 2.84, "mean_Å": 3.07}}, "charge_e": 1.81, "volume_Å³": 11.3, "moment_μB": 0.0, "cell's_moment_μB": 1.3}, "at_the_start": {"neighbours": {"N": {"count": 6, "shortest_Å": 2.16, "mean_Å": 2.31}, "Ti": {"count": 11, "shortest_Å": 2.79, "mean_Å": 3.16}}, "charge_e": 1.84, "volume_Å³": 12.2, "moment_μB": 0.0, "cell's_moment_μB": 1.2, "atoms_near": "N 2.06 -0.12 -0.64; N 0.15 -2.07 0.71; N -1.94 -0.13 -1.11; N -1.21 0.57 1.97; N 0.20 2.22 -0.94; N 1.29 1.49 1.49; Ti -0.56 2.51 1.08; Ti 2.10 1.93 -0.35; Ti 2.11 -2.00 -0.04; Ti -1.59 1.73 -1.87; Ti -2.86 0.47 0.79; Ti -1.22 -1.54 2.29; Ti -2.13 -2.15 -0.64; O -2.31 2.30 0.08; Ti 0.52 0.63 3.19; Ti 2.91 0.28 1.68; N -2.81 -1.68 1.20"}, "at_the_top": {"neighbours": {"N": {"count": 6, "shortest_Å": 2.19, "mean_Å": 2.37}, "Ti": {"count": 10, "shortest_Å": 2.85, "mean_Å": 3.17}}, "charge_e": 1.89, "volume_Å³": 12.7, "moment_μB": 0.0, "cell's_moment_μB": 0.4, "atoms_near": "N -2.06 -0.13 -0.75; N 2.20 -0.17 -0.09; N -0.08 -2.14 0.60; N 0.23 2.24 -0.49; N -1.12 0.45 2.16; N 1.31 1.52 1.96; Ti 1.93 -2.03 0.53; Ti -0.58 2.38 1.52; Ti -1.66 1.92 -1.46; Ti 2.18 1.95 0.19; Ti -2.00 -2.22 -0.23; Ti -2.86 0.40 1.11; Ti -1.05 -1.57 2.46; O -0.79 0.88 -3.00; O -2.34 2.24 0.49; Ti 2.96 -0.30 -1.93; O -1.13 -2.77 -1.95"}, "moving_most_across_the_top": "the guest", "at_the_end": {"neighbours": {"N": {"count": 4, "shortest_Å": 2.23, "mean_Å": 2.49}, "O": {"count": 3, "shortest_Å": 2.22, "mean_Å": 2.29}, "Ti": {"count": 11, "shortest_Å": 2.93, "mean_Å": 3.4}}, "charge_e": 2.09, "volume_Å³": 12.3, "moment_μB": 0.0, "cell's_moment_μB": 1.2}, "jump_Å": 2.05, "neighbours_left_behind": 8, "other_atoms_that_moved_over_1_Å": [], "band": [[0.0, 0.0], [0.1, 0.14], [0.2, 0.22], [0.4, 0.24], [0.8, -0.01], [1.2, -0.95], [1.6, -1.76], [1.9, -2.03], [2.0, -2.1]], "moved_with_spin": false, "rise_in_the_cell's_pressure_from_start_to_top_GPa": -0.24, "estimated_change_at_a_relaxed_volume_eV": {"barrier": 0.01}}}], "run_times": ["r²SCAN relaxations and elastic bands in our DFT code, for a hop into a vacancy, 4 runs (119 atoms): 23 to 35 s each on one H200.", "searches for lower electronic states, and single points in r²SCAN, PBEsol and RPBE, in our DFT code, 7 runs (119 to 120 atoms): 40 to 218 s each on one H200.", "a search for paths on the learned potential PET-MAD-S 1.6, 4 runs (119 atoms): 593 to 752 s each on 4 vCPUs (AMD EPYC).", "r²SCAN relaxations and elastic bands in our DFT code, for a hop into a vacancy, 4 runs (119 atoms): 34 to 50 s each on one H100.", "searches for lower electronic states, and single points in r²SCAN, PBEsol and RPBE, in our DFT code, 8 runs (119 to 120 atoms): 48 to 282 s each on one H100.", "r²SCAN relaxations in our DFT code, of a guest on the host's site, 4 runs (120 atoms): 117 to 223 s each on 8 vCPUs (AMD EPYC 9755).", "r²SCAN relaxation of an element's crystal in our DFT code, 2 runs (2 atoms): 15 to 146 s each on 8 vCPUs (AMD EPYC, Intel Xeon).", "PBEsol relaxation of an element's crystal in our DFT code, 2 runs (2 atoms): 12 to 17 s each on 8 vCPUs (AMD EPYC, AMD EPYC 9755).", "RPBE relaxation of an element's crystal in our DFT code, 2 runs (2 atoms): 12 to 58 s each on 8 vCPUs (AMD EPYC, Intel Xeon)."]}